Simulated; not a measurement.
{"step": "Al(C2H5)(acac)* → Al(C2H5)* + acac*", "abbreviations": {"acac": "acetylacetonate, C5H7O2"}, "face": "Al₃Sc(111)", "about": "Part of a network of reactions for the thermal atomic layer deposition of Al3Sc on itself. The slab was cut from the crystal at rev-vdW-DF2's lattice (a = 4.094 Å), and is 7.3 Å thick, with its lowest 50% of atoms held and Al and Sc outermost. In rev-vdW-DF2 it had the lowest surface energy of 9 endings of 5 low-index faces that aren't polar, each in its smallest cell, at chemical potentials midway between those of the film's equilibria with its two neighbouring solids. In rev-vdW-DF2's tests of this slab with Cl, CO and an adatom, a finer k-mesh than the energies' moved an energy of adsorption by up to 0.03 eV (2.3%), a wider cell (where the site was the same) by 0.04 eV (2.8%), and more held layers by 0.11 eV (7.6%), where the percentages are of those energies' mean size.", "method": "Plane-wave PAW DFT in our DFT code. rev-vdW-DF2 made the structures and vibrations, from starts that learned potentials proposed, and r²SCAN+rVV10, optB88-vdW and RPBE are single points on those structures. optB88-vdW is close kin to rev-vdW-DF2, so their agreement shows little, and RPBE has no dispersion, so it binds large fragments too weakly. A star marks what is adsorbed. Each fragment is alone in its cell on a clean face, where a film that grows is crowded and rough. Energies are electronic, with no zero-point energy unless they say so. The slab is Al84Sc28, with its lowest 56 atoms held, in a cell of 2.03 nm² by 25 Å, with a dipole correction. Its k-mesh is 2×2 shifted for structures and 2×2 shifted for energies, which are extrapolated from a Gaussian smearing of 0.2 eV. Each energy had a search for lower electronic states. rev-vdW-DF2's also tested for a magnet, and the other methods have spin only where it found one. Wavenumbers are with the slab held still, so by the reduced mass the stretch of a bond to one of its atoms is too low, by up to about half where that atom is much the lighter. Reactants and products are each at their lowest found, and apart, from runs that aren't among those timed here. Atoms count as bonded within 1.22 times the sum of their covalent radii plus 0.1 Å, and hollows of different stacking aren't told apart.", "search": "The learned potential PET-MAD began 32 scans, and refined the lowest, which it also tried at 24 other places. Another learned potential climbed from 32 copies of the lowest tops. DFT tried 2 of the lowest paths, and a lower one may exist. Moves between sites and conformers are taken to be faster than the step. One calculator jumped between all these structures, which is the likely cause of any warning on its trajectory's energy.", "known_errors": ["Against 15 barriers of small molecules on Ru, Rh, Ir and NiAl, derived from measurements (three are those of functionals that match molecular beams, one of them RPBE), the mean absolute error was 0.41 eV (46% of the mean size) in rev-vdW-DF2, 0.50 (55%) in r²SCAN+rVV10, 0.35 (39%) in optB88-vdW and 0.16 (18%) in RPBE. On average rev-vdW-DF2 put the 7 from the gas 0.56 eV (77%) too low, the 5 splittings on the surface 0.29 eV (31%) too low and the 3 recombinations 0.28 eV (22%) too high. In rev-vdW-DF2, 29 differences between them of over 0.2 eV (0.87 on average) were 58% off, and 86% had the right sign. So rev-vdW-DF2 missed our pass mark (0.2 eV and 25%, with differences under 50% off and 85% right in sign). RPBE met it. Trends between faces are barely tested. No measured case had a halogen, a precursor or a large ligand, or was on Mo or a silicide.", "In all 26 whole reactions that were checked against tabulated enthalpies (of metal halides, carbonyls and RuO₄), all four methods put the way from the gaseous precursor to the film too far uphill, by a mean 1.6 to 1.9 eV a molecule (47% to 57% of the mean size). Their spread doesn't show this error, and how it's shared among the steps is unknown.", "A random 162 steps were searched again on PET-MAD alone, about three times as hard and from another seed. In rev-vdW-DF2 its top was over 0.1 eV lower (about 14% of a typical barrier) in 24, and that much higher in 11. Only 10 of the lower ones were converged saddles that lead to the products, and those were at most 0.5 eV lower.", "As a test of the program alone, VASP made r²SCAN+rVV10 single points on the same structures for 1099 steps of smaller fragments without spin. Its barriers differed from our DFT code's by a mean 0.004 eV (0.6% of their mean size), and by at most 0.03."], "outcome": "The top is a saddle that was converged on DFT's forces, with a negative curvature along its mode. DFT relaxations from its two sides gave the structures before and after it. Those could stop at 0.05 eV/Å, so either may be a shelf and no true minimum.", "top_above_the_reactants_eV": {"rev-vdW-DF2": 0.54, "r²SCAN+rVV10": 0.56, "optB88-vdW": 0.52, "RPBE": 0.57, "range": "0.05 eV, 9% of their mean size (0.04 eV without RPBE)"}, "reaction_energy_eV": {"rev-vdW-DF2": 0.1, "r²SCAN+rVV10": 0.07, "optB88-vdW": 0.13, "RPBE": -0.32, "range": "0.45 eV, 290% of their mean size (0.06 eV without RPBE)", "signs": "differ, but only by RPBE's"}, "rates": {"about": "By transition-state theory, at kT/h over the highest in free energy of the top and the two sides, with no tunnelling, diffusion or count of equivalent paths. Where two fragments meet, a constant is per site, and is to be multiplied by both coverages. The adsorbate's atoms vibrate harmonically on a rigid slab, with imaginary modes and those under 50 cm⁻¹ raised to that, which understates the entropy of what is loosely bound.", "°C": [200, 300, 400], "forward": {"rev-vdW-DF2_zero_point_change_to_the_top_eV": -0.05, "rev-vdW-DF2_prefactor_over_the_top_at_300_°C_per_s": "9.0e+12", "log10_rate_constant_per_s": {"rev-vdW-DF2": [7.7, 8.7, 9.4], "r²SCAN+rVV10": [7.5, 8.5, 9.2], "optB88-vdW": [7.9, 8.8, 9.5], "RPBE": [7.3, 8.4, 9.1], "range": [0.6, 0.4, 0.4], "range_without_RPBE": [0.4, 0.3, 0.3]}}, "backward": {"rev-vdW-DF2_zero_point_change_to_the_top_eV": -0.04, "rev-vdW-DF2_prefactor_over_the_top_at_300_°C_per_s": "6.5e+11", "log10_rate_constant_per_s": {"rev-vdW-DF2": [7.5, 8.3, 8.8], "r²SCAN+rVV10": [7.0, 7.9, 8.5], "optB88-vdW": [8.1, 8.8, 9.2], "RPBE": [2.7, 4.3, 5.4], "range": [5.4, 4.5, 3.8], "range_without_RPBE": [1.1, 0.9, 0.7]}}}, "in_rev-vdW-DF2": {"apart": {"Al(C2H5)(acac)*": "Al to 2 Al and 1 Sc; C to 1 Al and 1 Sc; O to 1 Al and 1 Sc; C to 1 Sc (×2); O to 1 Sc", "Al(C2H5)*": "Al to 3 Al", "acac*": "O to 1 Al and 1 Sc (×2)"}, "along_the_path": {"before": {"eV_against_the_top_on_the_structures_mesh": -0.46, "parting_Al1–C17_Å": 2.17, "bonded": "Al to 2 Al and 1 Sc; O to 1 Al and 1 Sc; C to 1 Sc; O to 2 Al and 1 Sc"}, "top": {"eV_against_the_top_on_the_structures_mesh": 0.0, "parting_Al1–C17_Å": 3.34, "bonded": "Al to 3 Al and 1 Sc; O to 1 Al and 1 Sc; C to 1 Sc; O to 2 Al and 1 Sc"}, "after": {"eV_against_the_top_on_the_structures_mesh": -0.01, "parting_Al1–C17_Å": 3.64, "bonded": "Al to 3 Al; O to 1 Al and 1 Sc; C to 1 Sc; O to 2 Al and 1 Sc"}}, "at_the_top": {"bonds_to_the_slab_Å": {"Al1–Al(s)": [2.54, 2.56, 2.78], "Al1–Sc(s)": [3.29], "O14–Al(s)": [1.88], "O14–Sc(s)": [2.16], "C17–Sc(s)": [2.39], "O22–Al(s)": [1.92, 1.95], "O22–Sc(s)": [2.19]}, "own_bonds_Å": {"Al1–C2": 1.98, "C2–C5": 1.54, "C9–C13": 1.49, "C13–O14": 1.38, "C13–C15": 1.36, "C15–C17": 1.45, "C17–C18": 1.51, "C17–O22": 1.47}, "bader_charge_e": "not given, as its basins were doubtful", "work_function_eV": {"clean": 4.43, "with_it": 4.02}, "d_band_centre_of_the_bonded_atoms_when_clean_eV": 1.96, "largest_move_of_a_slab_atom_Å": 0.3, "wavenumbers_cm-1": "42 48 52 65 78 118 120 139 148 154 194 205 212 226 228 238 283 287 317 382 428 449 490 534 590 599 613 727 791 887 895 927 939 978 987 1012 1015 1036 1152 1160 1207 1212 1296 1353 1358 1364 1395 1399 1411 1425 1429 1446 1449 1586 2852 2890 2902 2914 2925 2945 2960 2972 2985 3010 3034 3080", "structure_Å": "Al1 0.00 0.00 1.72; C2 0.07 0.44 3.65; H3 -0.96 0.70 3.97; H4 0.34 -0.46 4.22; C5 1.03 1.60 3.96; H6 0.73 2.52 3.43; H7 1.06 1.84 5.04; H8 2.06 1.36 3.65; C9 4.85 -0.07 3.40; H10 4.36 0.04 4.37; H11 4.98 0.92 2.94; H12 5.87 -0.47 3.57; C13 4.08 -0.98 2.50; O14 4.67 -1.14 1.26; C15 2.92 -1.61 2.84; H16 2.54 -1.38 3.83; C17 2.12 -2.56 2.09; C18 1.43 -3.63 2.90; H19 0.66 -4.18 2.31; H20 0.91 -3.18 3.75; H21 2.15 -4.39 3.28; O22 2.84 -3.14 0.95; Sc(s) 0.91 -2.67 0.03; Al(s) 1.65 0.14 -0.22; Al(s) -1.47 -1.01 -0.09; Al(s) -0.74 2.02 -0.04; Sc(s) 6.36 -0.87 -0.04; Al(s) 3.73 -1.88 -0.19; Al(s) 3.21 -4.79 -0.02"}}, "notes": ["Whatever has over nine atoms other than H is in a wider cell than the rest. Each energy is taken against its own cell's clean slab."], "doubts": ["Some of these results are doubtful; see the notes after them."], "notes_on_the_results": {"doubts": ["On a rigid slab the saddle has no imaginary mode, so its lowest one is left out of the rates."]}, "run_times": ["a search for a fragment's poses with the learned potential PET-MAD (134 atoms): 1,206 s on 16 vCPUs (Intel Xeon).", "a search for a step's saddles with the learned potential PET-MAD (134 atoms): 3,706 s on 16 vCPUs (AMD EPYC).", "rev-vdW-DF2 search for a saddle and its ends in our DFT code, with the learned potential PET-MAD choosing the steps (134 atoms): 1,006 s on 16 vCPUs (AMD EPYC).", "rev-vdW-DF2 relaxation of a slab in our DFT code (112 atoms): 53 s on 16 vCPUs (AMD EPYC).", "rev-vdW-DF2 single point on a slab in our DFT code, with a search for lower electronic states, 3 runs (112 to 134 atoms): 30 to 324 s each on 16 vCPUs (AMD EPYC).", "r²SCAN+rVV10 single point on a slab in our DFT code, with a search for lower electronic states, 2 runs (112 to 134 atoms): 126 to 371 s each on 16 vCPUs (AMD EPYC, Intel Xeon).", "optB88-vdW single point on a slab in our DFT code, with a search for lower electronic states, 2 runs (112 to 134 atoms): 43 to 52 s each on 16 vCPUs (AMD EPYC).", "RPBE single point on a slab in our DFT code, with a search for lower electronic states, 2 runs (112 to 134 atoms): 31 to 46 s each on 16 vCPUs (AMD EPYC, Intel Xeon).", "searches for saddles and their ends with a learned potential, and not DFT (134 atoms): 12 s on one shared H100.", "rev-vdW-DF2 force constants of an adsorbate by finite differences in our DFT code, 4 runs (134 atoms): 641 to 2,842 s each on 16 vCPUs (AMD EPYC, Intel Xeon)."]}